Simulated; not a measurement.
{"formula": "PdInGa", "space_group": "Pnma", "property": "orbital make-up of the electronic states", "method": {"name": "r²SCAN, with Löwdin's projections of the states", "program": "our DFT code", "known_error": "In our tests on 61 crystals, our DFT code and VASP agreed within 0.05 eV on a centre and 1 point on a share nine times in ten, but another choice of orbitals often changes a share by 10 to 60% of itself, and typically moves a centre by 0.1 eV, or by 0.3 for an early metal's d and 0.7 for a metal's p."}, "notes": ["Our DFT code projects the states on free atoms' orbitals, made orthogonal by Löwdin's method, and our own script averages over energy, so counts and shares are approximate.", "A shell's centre is the mean energy of the middle 80% of its filled states, over all its element's atoms, and its marks are the means around their 10% and 90% points. Its count includes its share of the bonds, so a formally empty shell has one too.", "Energies are from the Fermi level, and states are counted down to −12 eV, or −17 for In 5s, In 5p, Ga 4s and Ga 4p. A shell may have gaps between its marks, so its centre is a mean and needn't be a level. Weight in a distant band can pull a mark far out, and the centre too.", "Densities of states are of both spins, and are converged to about 5%, except beside narrow peaks and in dips. Those at the Fermi level are averaged over about 0.1 eV, so beside a steep edge they take in its tail.", "The rest of the states lies in shells that aren't named, such as most elements' outer s, or in no orbital, as between the atoms. Most metals' empty p shells aren't projected on, so their neighbours' counts and shares take in part of that weight.", "These states are calculated without spin–orbit coupling, which would split In 5p."], "values": {"filled_shells": {"Pd 4d": {"electrons_per_atom": 9.3, "centre_eV": -3.84, "lower_mark_eV": -5.4, "upper_mark_eV": -2.4}, "In 5s": {"electrons_per_atom": 1.1, "centre_eV": -5.64, "lower_mark_eV": -9.1, "upper_mark_eV": -1.2}, "In 5p": {"electrons_per_atom": 1.8, "centre_eV": -3.98, "lower_mark_eV": -8.6, "upper_mark_eV": -0.8}, "Ga 4s": {"electrons_per_atom": 1.1, "centre_eV": -6.62, "lower_mark_eV": -9.8, "upper_mark_eV": -1.4}, "Ga 4p": {"electrons_per_atom": 2.1, "centre_eV": -3.98, "lower_mark_eV": -8.2, "upper_mark_eV": -0.8}}, "states_at_the_fermi_level_per_eV_per_atom": 0.32, "mean_states_per_eV_per_atom_in_ranges_from_the_fermi_level": {"−1.5 to 0 eV": 0.33, "−0.3 to 0 eV": 0.32, "0 to 0.3 eV": 0.34, "0 to 1.5 eV": 0.33}, "shares_at_the_fermi_level_percent": {"Ga 4p": 27, "Pd 4d": 22, "In 5p": 22, "In 5s": 12, "Ga 4s": 11, "the rest": 6}, "states_at_the_fermi_level_per_eV_per_atom_of_its_element": {"Pd 4d": 0.21, "In 5s": 0.12, "In 5p": 0.21, "Ga 4s": 0.11, "Ga 4p": 0.26}}, "structure": {"cell": {"a": 6.455, "b": 3.895, "c": 8.509}, "sites": [["Pd", "4c", 0.2341, 0.25, 0.1538], ["In", "4c", 0.4497, 0.25, 0.8446], ["Ga", "4c", 0.3584, 0.25, 0.4541]], "relaxed_in": "r²SCAN", "starting_structure": "a calculated one from the Alexandria database"}, "ground_state": {"method": "r²SCAN", "program": "our DFT code", "energy_above_hull_meV_per_atom": 49, "magnetic_order": "none"}, "notes_on_the_results": {"notes": ["Within 1.5 eV of the Fermi level the density of states, per eV and atom and averaged over about 0.1 eV, is highest (0.37) at −1.25 eV. Within 1.5 eV of the Fermi level it is lowest (0.30) at −0.65 eV."]}, "run_times": {"this_property": ["Our DFT code, r²SCAN single point with density of states (12 atoms, 216 k-points, 1,360-point k-mesh for the density of states): 37 s on 16 vCPUs (AMD EPYC)."]}}